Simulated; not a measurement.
{"formula": "Sc6GeC2S3", "space_group": "C2/m", "property": "electric field gradients and quadrupole couplings", "method": {"name": "r²SCAN", "program": "dft", "known_error": "In our tests on 74 crystals, 83 quadrupole couplings of various elements lay typically 10% from the measured ones, and within 25% four times in five, though small ones can be far off."}, "notes": ["The gradients are for atoms at rest. Vzz is the tensor's principal value of largest size. A coupling is the size of eQVzz/h, for the isotope's tabulated quadrupole moment Q (Stone, IAEA, INDC(NDS)-0833, 2021). A site's number counts its element's sites in the structure's order."], "caution": "Some of these results are doubtful; see the notes after them.", "structure": {"cell": {"a": 15.865, "b": 3.529, "c": 7.379, "beta": 103.94}, "sites": [["Sc", "4i", 0.1715, 0, 0.1244], ["Sc", "4i", 0.1788, 0, 0.5622], ["Sc", "4i", 0.4825, 0, 0.7343], ["Ge", "2a", 0, 0, 0], ["C", "4i", 0.3285, 0, 0.6571], ["S", "2c", 0, 0, 0.5], ["S", "4i", 0.3356, 0, 0.1694]], "relaxed_in": "r²SCAN", "starting_structure": "a calculated one from the Alexandria database"}, "values": {"sites": {"Sc1": {"Vzz_1e21_V_per_m2": -1.27, "asymmetry": 0.41, "Vzz_axis": "along its bonds to Ge and S", "isotope": "45Sc", "quadrupole_coupling_size_MHz": 6.77, "highest_NQR_line_MHz": 1.43}, "Sc2": {"Vzz_1e21_V_per_m2": 0.78, "asymmetry": 0.07, "Vzz_axis": "at 53° to its shortest bond (to C)", "isotope": "45Sc", "quadrupole_coupling_size_MHz": 4.16, "highest_NQR_line_MHz": 0.891}, "Sc3": {"Vzz_1e21_V_per_m2": 1.03, "asymmetry": 0.01, "Vzz_axis": "towards a neighbouring C", "isotope": "45Sc", "quadrupole_coupling_size_MHz": 5.5, "highest_NQR_line_MHz": 1.18}, "Ge": {"Vzz_1e21_V_per_m2": 9.79, "asymmetry": 0.48, "isotope": "73Ge", "quadrupole_coupling_size_MHz": 46.4, "highest_NQR_line_MHz": 7.58}, "C": {"Vzz_1e21_V_per_m2": -0.26, "asymmetry": 0.84}, "S1": {"Vzz_1e21_V_per_m2": 1.62, "asymmetry": 0.94, "isotope": "33S", "quadrupole_coupling_size_MHz": 2.72, "highest_NQR_line_MHz": 1.54}, "S2": {"Vzz_1e21_V_per_m2": 1.41, "asymmetry": 0.21, "isotope": "33S", "quadrupole_coupling_size_MHz": 2.37, "highest_NQR_line_MHz": 1.19}}}, "ground_state": {"method": "r²SCAN", "program": "dft", "energy_above_hull_meV_per_atom": 69, "magnetic_order": "none"}, "notes_on_the_results": {"notes": ["At Ge, C, S1 and S2, a coarser mesh of k-points may change the gradient by up to a quarter, or by 0.04 × 10²¹ V/m² where it is small.", "Where the asymmetry is near 1, Vzz's sign and axis say little."]}, "run_times": {"this_property": ["r²SCAN single point with electric field gradients, 2 runs (12 atoms): 8 s (525 k-points) and 16 s (972 k-points) on 16 vCPUs (AMD EPYC)."]}}